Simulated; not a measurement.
{"material": "amorphous SiO₂/largely crystalline HfO₂ with an oxide layer of 75% Tb and 25% Mg", "family": "dipole layers between amorphous silica and largely crystalline hafnia", "design": {"dopant": "Tb", "codopant": "Mg", "share": 25}, "added_cations_1e14_per_cm2": {"Mg": 1.81, "Tb": 5.44}, "method": "Learned potentials made this structure. NEP89 quenched the two films, and PET-MAD relaxed them, and then, with every mass set to 25 u, melted the middle of the stack at 5000 K, held it at 3200 K for 4.5 ps, cooled it to 1400 K in 9 ps and then to 100 K, and relaxed it. r²SCAN in our DFT code at 500 eV (PAW, Γ point, dipole correction) then relaxed it for up to 12 steps, towards 0.12 eV/Å. Atoms tagged 0 stayed where the potentials put them, and those tagged 2 moved as one body. The undoped stacks' and crystalline oxides' values were calculated beforehand in our DFT code, with the same PAW files. A threshold shift is the vacuum step of a blank, which is the same stack with a layer of HfO₂, less this stack's. The learned potential is poor for open 4f shells, so it melted Y in place of Tb, and only the DFT relaxation tells the two apart. There Tb is trivalent, with its 4f electrons held in the core, so their levels are left out of the gap.", "check_against_measurements": "This method missed its check: for six elements, differences between mean shifts were 0.32 V off, where 0.25 was allowed and predicting no change gives 0.44. That supports a large change's direction, and not its size. The other quantities are unchecked. No measured shift was compared for Tb.", "limits": "There is no silicon channel, gate metal or fixed charge, and the layer was put at the interface by hand. The potentials have no explicit long-range electrostatics. PET-MAD's energies favour large dipoles more than r²SCAN's do, so it probably exaggerates differences between layers. The slab's free faces can set its gap. The melt's height is fixed by an assumed volume for each oxide, which the added thickness mostly repeats.", "note": "This is one small glass. Its step scatters from glass to glass by 0.6 to 1.2 V, depending on the layer, so only the mean of many is a prediction. A state's shares are as our DFT code divides it among the atoms, and another division would give other shares.", "caution": "Some of these results are doubtful; see the notes after them.", "zero_of_the_shifts": "The blank only adds HfO₂ to HfO₂, which should shift nothing, yet its vacuum step lies 0.26 ± 0.05 V from that of the stack with no layer, for an unknown cause. So the zero of these shifts is unsure by about that much, and those from the blank were mostly more negative than the measured ones.", "threshold_shift_of_all_cells_V": {"mean": -0.389, "standard_error": 0.071, "cells": 128, "mean_from_the_stack_with_no_layer": -0.124}, "r2SCAN": {"vacuum_step_hafnia_less_silica_eV": -0.596, "slab_gap_eV": 3.53, "highest_filled_state_shares": {"Si": 0.0, "O": 0.96, "Hf": 0.04, "Tb": 0.0, "Mg": 0.0}, "lowest_empty_state_shares": {"Si": 0.05, "O": 0.48, "Hf": 0.01, "Tb": 0.45, "Mg": 0.0}, "threshold_shift_V": -1.02, "largest_force_left_eV_per_angstrom": 0.07, "dopants": {"Mg": {"effective_coordination_number": 4.26, "oxygen_bond_angstrom": 2.057, "share_of_its_oxygens_on_Si": 0.0, "share_of_its_oxygens_on_Hf": 1.0}, "Tb": {"effective_coordination_number": 4.83, "oxygen_bond_angstrom": 2.258, "share_of_its_oxygens_on_Si": 0.67, "share_of_its_oxygens_on_Hf": 0.44}}, "Si_O_Si_bridges": 40, "oxygens_on_one_Si": 16, "O_O_bonds": 0}, "structure_from_the_learned_potentials": {"cell_angstrom": [10.5, 10.5, 29.0], "elements": "Si O Si O O O O O O Si O O O O Si Si O Si O Si O O O O Si O Si Si O O Si O O Si Si Si O O O Si O Si O O O Si Si Si Si O O O O O O O O O O O Si Si O O Si O O Si O O O O Hf O O O O O O O O O O O Hf Hf Hf O Hf O O O O O Hf Hf O O Hf O Hf O O O Hf O O O O Hf Hf O O Hf O O O O Hf Hf O O Hf Hf O O Hf O O Hf O O O Hf Hf O O O Hf O Hf O Hf O O Tb O O Tb Tb Mg O O Tb O O O Tb O O Tb O Mg", "tags": "1110101011001010111000011000011000001001101011011110011011100010000111001111212221121112122211122121222212112221222121112112111221111221122122221111111111111111111", "positions_angstrom": [[7.074, 1.478, 13.249], [3.575, 10.26, 11.514], [2.21, 9.22, 14.411], [9.895, 1.526, 6.168], [0.772, 4.728, 13.016], [2.95, 8.216, 5.445], [5.565, 8.371, 9.936], [3.954, 6.67, 8.87], [9.056, 9.779, 12.261], [7.323, 6.279, 13.642], [7.539, 0.433, 5.399], [5.524, 9.154, 5.37], [7.215, 5.594, 9.986], [8.316, 4.594, 7.811], [8.892, 0.436, 11.099], [4.426, 3.384, 8.693], [7.159, 7.856, 12.992], [6.944, 5.378, 8.436], [1.856, 2.271, 10.528], [0.412, 2.685, 6.71], [1.203, 8.597, 7.357], [1.874, 0.763, 8.335], [1.94, 2.366, 6.294], [6.304, 6.783, 7.816], [1.862, 4.134, 14.032], [10.326, 4.081, 6.145], [7.068, 9.426, 5.84], [8.041, 10.284, 8.44], [0.317, 2.795, 8.339], [8.028, 1.643, 11.868], [7.972, 9.283, 13.378], [9.375, 7.399, 7.391], [2.1, 6.208, 6.94], [9.219, 7.242, 5.773], [4.06, 9.236, 6.1], [2.875, 1.327, 7.145], [10.37, 6.558, 11.596], [3.12, 4.274, 8.365], [8.546, 5.795, 5.448], [9.876, 5.275, 12.462], [3.358, 8.494, 13.335], [1.636, 7.568, 6.167], [8.378, 9.289, 14.889], [5.764, 4.244, 8.34], [8.992, 4.188, 11.741], [2.466, 9.204, 12.06], [8.265, 1.59, 6.276], [5.121, 7.733, 8.519], [0.86, 7.116, 10.492], [4.762, 3.009, 10.259], [7.807, 10.288, 10.039], [0.289, 7.352, 5.24], [3.415, 0.221, 6.101], [6.68, 10.338, 13.046], [7.764, 1.797, 14.645], [9.588, 9.929, 8.104], [1.328, 9.748, 13.058], [1.207, 2.906, 14.799], [10.193, 0.931, 10.288], [7.849, 1.303, 7.855], [10.303, 8.498, 8.154], [2.657, 5.803, 8.414], [1.49, 5.994, 9.529], [7.112, 9.356, 7.472], [8.732, 4.411, 6.267], [4.313, 8.902, 7.651], [8.168, 8.371, 5.239], [0.925, 1.682, 9.382], [8.908, 5.973, 13.633], [10.44, 8.164, 9.7], [4.19, 2.051, 7.791], [7.878, 3.098, 5.774], [7.631, 5.726, 17.014], [0.926, 0.355, 20.157], [3.579, 7.67, 16.485], [10.02, 1.38, 16.94], [0.853, 4.237, 23.76], [4.287, 5.807, 20.048], [4.354, 4.238, 23.76], [0.854, 9.486, 23.761], [9.606, 1.828, 21.751], [5.858, 3.5, 19.421], [1.069, 4.69, 17.727], [7.854, 9.485, 23.76], [9.654, 0.784, 19.125], [4.31, 7.257, 18.223], [6.271, 1.561, 19.596], [4.356, 9.486, 23.76], [2.552, 1.4, 19.643], [6.105, 9.803, 21.941], [6.103, 1.83, 21.751], [9.606, 9.803, 21.94], [7.866, 0.435, 20.134], [3.253, 3.691, 13.23], [1.89, 6.52, 16.565], [2.604, 8.336, 23.331], [4.351, 7.046, 23.698], [2.574, 0.842, 17.702], [9.605, 3.086, 23.333], [2.384, 5.33, 15.006], [4.355, 5.671, 22.23], [7.857, 4.237, 23.761], [7.857, 7.044, 23.701], [4.356, 1.796, 23.707], [6.713, 9.31, 16.829], [2.604, 4.555, 21.942], [5.467, 1.615, 17.722], [3.132, 3.209, 18.929], [9.606, 4.55, 21.938], [6.105, 3.086, 23.334], [9.606, 8.335, 23.332], [10.03, 9.363, 18.609], [0.855, 7.044, 23.705], [4.356, 0.424, 22.235], [2.599, 7.082, 21.747], [4.41, 0.727, 20.093], [0.856, 1.795, 23.706], [3.957, 2.801, 15.961], [9.804, 4.233, 18.864], [4.093, 0.817, 16.363], [2.606, 1.833, 21.752], [9.059, 4.194, 16.898], [2.441, 5.104, 19.373], [2.605, 3.088, 23.335], [0.46, 2.56, 19.127], [7.94, 7.703, 16.965], [4.89, 3.745, 17.691], [6.106, 4.554, 21.942], [6.106, 7.079, 21.749], [8.188, 2.231, 16.654], [5.864, 5.863, 17.938], [0.576, 5.543, 20.064], [8.31, 2.531, 18.731], [7.856, 0.421, 22.233], [0.854, 5.673, 22.231], [2.282, 7.126, 18.727], [5.467, 8.868, 18.269], [7.855, 1.794, 23.703], [0.856, 0.423, 22.234], [5.787, 2.439, 12.975], [7.857, 5.67, 22.231], [9.608, 7.079, 21.749], [6.105, 8.336, 23.33], [2.606, 9.807, 21.943], [2.108, 8.026, 11.047], [1.365, 2.646, 16.865], [6.701, 6.128, 15.118], [3.5, 5.28, 17.515], [5.309, 8.821, 11.892], [3.508, 2.089, 11.734], [6.237, 5.352, 19.833], [6.35, 5.268, 12.805], [1.277, 8.265, 15.299], [5.126, 4.154, 14.444], [2.757, 0.048, 15.076], [6.49, 3.82, 16.365], [8.166, 5.454, 19.169], [9.905, 8.932, 16.522], [7.84, 0.282, 17.396], [0.054, 7.039, 17.252], [6.994, 3.888, 11.146], [5.483, 10.153, 15.573], [0.282, 7.58, 19.212]]}, "structure_after_r2SCAN": {"cell_angstrom": [10.5, 10.5, 29.0], "elements": "Si O Si O O O O O O Si O O O O Si Si O Si O Si O O O O Si O Si Si O O Si O O Si Si Si O O O Si O Si O O O Si Si Si Si O O O O O O O O O O O Si Si O O Si O O Si O O O O Hf O O O O O O O O O O O Hf Hf Hf O Hf O O O O O Hf Hf O O Hf O Hf O O O Hf O O O O Hf Hf O O Hf O O O O Hf Hf O O Hf Hf O O Hf O O Hf O O O Hf Hf O O O Hf O Hf O Hf O O Tb O O Tb Tb Mg O O Tb O O O Tb O O Tb O Mg", "tags": "1110101011001010111000011000011000001001101011011110011011100010000111001111212221121112122211122121222212112221222121112112111221111221122122221111111111111111111", "positions_angstrom": [[7.439, 1.45, 13.298], [3.855, 10.21, 11.422], [2.755, 9.116, 14.332], [9.895, 1.526, 6.168], [1.081, 4.806, 13.168], [2.95, 8.216, 5.445], [5.668, 8.342, 9.88], [3.954, 6.67, 8.87], [9.325, 9.717, 12.183], [7.611, 6.269, 13.738], [7.539, 0.433, 5.399], [5.524, 9.154, 5.37], [7.262, 5.569, 9.992], [8.316, 4.594, 7.811], [9.047, 0.387, 11.069], [4.426, 3.384, 8.693], [7.488, 7.821, 13.036], [6.942, 5.359, 8.451], [1.928, 2.287, 10.513], [0.412, 2.685, 6.71], [1.203, 8.597, 7.357], [1.874, 0.763, 8.335], [1.94, 2.366, 6.294], [6.307, 6.756, 7.799], [2.272, 4.078, 13.971], [10.326, 4.081, 6.145], [7.068, 9.426, 5.84], [8.041, 10.284, 8.44], [0.317, 2.795, 8.339], [8.297, 1.634, 11.859], [8.332, 9.233, 13.394], [9.375, 7.399, 7.391], [2.1, 6.208, 6.94], [9.219, 7.242, 5.773], [4.06, 9.236, 6.1], [2.875, 1.327, 7.145], [10.612, 6.629, 11.735], [3.12, 4.274, 8.365], [8.546, 5.795, 5.448], [10.172, 5.308, 12.582], [3.748, 8.346, 13.127], [1.636, 7.568, 6.167], [8.898, 9.153, 14.848], [5.764, 4.244, 8.34], [9.288, 4.257, 11.799], [2.763, 9.141, 11.957], [8.265, 1.59, 6.276], [5.133, 7.714, 8.503], [0.934, 7.161, 10.49], [4.819, 2.97, 10.229], [7.867, 10.286, 10.059], [0.289, 7.352, 5.24], [3.415, 0.221, 6.101], [7.046, 10.31, 13.094], [8.298, 1.62, 14.621], [9.588, 9.929, 8.104], [1.745, 9.673, 13.093], [1.699, 2.798, 14.711], [10.306, 0.884, 10.224], [7.849, 1.303, 7.855], [10.303, 8.498, 8.154], [2.657, 5.803, 8.414], [1.5, 5.998, 9.533], [7.112, 9.356, 7.472], [8.732, 4.411, 6.267], [4.313, 8.902, 7.651], [8.168, 8.371, 5.239], [0.98, 1.706, 9.376], [9.2, 5.926, 13.783], [10.424, 8.125, 9.697], [4.19, 2.051, 7.791], [7.878, 3.098, 5.774], [8.273, 5.442, 16.922], [1.679, 0.053, 20.082], [4.274, 7.447, 16.498], [10.708, 1.073, 16.826], [1.606, 3.887, 23.685], [5.007, 5.458, 19.979], [5.108, 3.888, 23.685], [1.608, 9.136, 23.686], [10.36, 1.478, 21.676], [6.614, 3.195, 19.361], [1.791, 4.43, 17.627], [8.608, 9.135, 23.685], [10.386, 0.514, 19.102], [5.034, 6.982, 18.216], [7.004, 1.254, 19.516], [5.109, 9.136, 23.685], [3.292, 1.102, 19.565], [6.859, 9.453, 21.866], [6.856, 1.48, 21.676], [10.359, 9.453, 21.865], [8.6, 0.135, 20.064], [3.59, 3.675, 13.066], [2.579, 6.327, 16.57], [3.357, 7.986, 23.256], [5.105, 6.696, 23.623], [3.306, 0.51, 17.626], [10.359, 2.736, 23.258], [3.049, 5.146, 14.95], [5.108, 5.321, 22.155], [8.61, 3.887, 23.686], [8.61, 6.694, 23.626], [5.11, 1.446, 23.632], [7.392, 8.993, 16.772], [3.358, 4.205, 21.867], [6.191, 1.368, 17.615], [3.852, 2.913, 18.86], [10.359, 4.2, 21.863], [6.858, 2.736, 23.259], [10.359, 7.985, 23.257], [10.723, 9.112, 18.562], [1.608, 6.694, 23.63], [5.11, 0.074, 22.16], [3.352, 6.732, 21.672], [5.148, 0.418, 20.008], [1.609, 1.445, 23.631], [4.535, 2.558, 15.936], [10.512, 3.953, 18.761], [4.79, 0.562, 16.294], [3.36, 1.483, 21.677], [9.732, 3.921, 16.817], [3.156, 4.798, 19.293], [3.358, 2.738, 23.26], [1.199, 2.27, 19.011], [8.666, 7.412, 16.85], [5.62, 3.471, 17.654], [6.86, 4.204, 21.867], [6.859, 6.729, 21.674], [8.894, 1.94, 16.591], [6.591, 5.623, 17.954], [1.302, 5.201, 19.996], [9.044, 2.237, 18.661], [8.61, 0.071, 22.158], [1.608, 5.323, 22.156], [2.988, 6.817, 18.692], [6.21, 8.567, 18.27], [8.608, 1.444, 23.628], [1.61, 0.073, 22.159], [6.177, 2.443, 13.104], [8.61, 5.32, 22.156], [10.362, 6.729, 21.674], [6.858, 7.986, 23.255], [3.359, 9.457, 21.868], [2.198, 8.113, 10.897], [2.091, 2.368, 16.759], [7.004, 6.106, 15.213], [4.242, 5.014, 17.41], [5.669, 8.846, 11.855], [3.628, 2.0, 11.679], [6.978, 5.06, 19.797], [6.651, 5.282, 12.868], [1.955, 8.125, 15.29], [5.323, 4.212, 14.512], [3.442, -0.077, 14.909], [7.122, 3.667, 16.282], [8.897, 5.157, 19.1], [10.536, 8.72, 16.465], [8.494, -0.005, 17.322], [0.765, 6.824, 17.235], [7.266, 3.893, 11.248], [6.092, 9.789, 15.56], [0.968, 7.312, 19.186]]}, "notes_on_the_results": {"known_limit": "Where our DFT code holds a lanthanide's 4f shell in the core, it uses pslibrary's PAW files with an added f projector. That projector was set by agreement with VASP, so a repeat in VASP isn't wholly independent. "}, "run_times": ["melt and quench of 2 cells with the learned potential PET-MAD, 64 runs (163 atoms): 2,876 to 5,284 s each on 4 vCPUs (AMD EPYC, Intel Xeon).", "r²SCAN relaxation in our DFT code, 128 runs (163 atoms): 132 to 1,214 s each on 16 vCPUs (AMD EPYC, Intel Xeon).", "HSE06 single point in our DFT code, 4 runs (163 atoms): 536 to 1,090 s each on 16 vCPUs (AMD EPYC, Intel Xeon)."]}